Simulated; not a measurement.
{"material": "amorphous Si₅₀P₃₀K₂₀ oxide", "nominal_atomic_percent": {"K": 7.02, "O": 64.91, "P": 10.53, "Si": 17.54}, "how_its_cells_were_made": "The learned potential PET-MAD-S 1.6 cooled 6 melts of about 103 atoms (starting temperature 3800 to 4500 K) at 83 to 98 K/ps, with its pressure corrected to DFT's, to 45% of their starting temperature, and then to 300 K in a few ps. VASP, in r²SCAN+rVV10 without spin, then relaxed each glass's atoms and volume at 0 K. Springs kept the hot anions from pairing. So fast a quench leaves more disorder than a real glass has, and the composition may really crystallise or unmix.", "cell": "Number 5 of 6. One cell's values scatter about the glass's.", "atoms_in_the_cell": {"K": 7, "O": 67, "P": 11, "Si": 18}, "structure": {"method": "A learned potential's quench, last relaxed in r²SCAN+rVV10 by our DFT code.", "cubic_cell_side_angstrom": 11.594, "positions_angstrom": {"K": [[3.93, 1.96, 3.11], [9.03, 9.76, 0.72], [8.36, 5.67, 11.18], [7.88, 1.28, 2.37], [6.25, 3.67, 9.12], [4.15, 10.02, 8.45], [6.18, 6.53, 6.65]], "O": [[9.41, 7.33, 7.15], [10.75, 9.43, 6.43], [6.88, 5.16, 2.21], [1.5, 0.17, 4.28], [0.19, 6.8, 9.48], [10.16, 1.71, 9.65], [6.59, 8.42, 8.34], [9.7, 7.82, 4.56], [7.01, 1.23, 9.16], [3.42, 10.41, 4.63], [0.39, 4.21, 10.11], [8.77, 0.61, 11.46], [8.26, 7.21, 2.24], [6.88, 10.39, 9.86], [8.72, 5.03, 6.2], [11.39, 11.54, 7.94], [7.52, 10.16, 2.83], [2.19, 4.63, 5.27], [5.57, 4.69, 11.49], [4.18, 4.76, 1.81], [3.09, 6.53, 6.53], [3.09, 6.69, 4.04], [3.99, 6.9, 0.08], [7.98, 5.6, 8.66], [9.0, 2.88, 4.75], [0.81, 5.31, 3.16], [1.66, 5.2, 8.06], [0.79, 9.22, 8.58], [5.18, 9.23, 3.41], [5.46, 8.45, 10.54], [0.6, 0.58, 11.42], [10.56, 5.06, 8.02], [10.76, 7.13, 2.28], [11.54, 1.1, 2.32], [4.72, 8.69, 5.94], [2.6, 10.91, 10.52], [0.62, 5.65, 0.63], [5.85, 7.25, 1.59], [9.37, 5.31, 3.65], [8.17, 9.42, 5.92], [6.01, 2.7, 1.87], [5.87, 10.79, 5.17], [2.66, 7.39, 8.76], [1.63, 8.27, 10.99], [9.65, 1.71, 7.09], [11.13, 4.37, 5.28], [1.59, 7.73, 1.83], [2.67, 0.66, 1.19], [5.87, 9.59, 1.04], [6.6, 6.9, 4.07], [8.92, 11.2, 8.6], [1.19, 3.05, 0.82], [10.37, 2.43, 0.41], [7.99, 8.22, 10.55], [1.33, 10.09, 1.01], [3.1, 0.78, 6.22], [2.8, 4.66, 11.1], [3.54, 9.04, 0.96], [6.76, 11.05, 7.44], [5.45, 0.01, 2.52], [1.59, 10.34, 6.36], [1.04, 2.74, 3.96], [10.72, 0.95, 4.81], [8.35, 3.11, 10.8], [4.19, 5.37, 8.52], [8.17, 0.43, 5.35], [4.64, 4.95, 5.24]], "P": [[2.43, 11.32, 5.46], [6.08, 10.28, 2.42], [9.24, 1.94, 10.98], [1.99, 11.45, 0.16], [7.37, 11.45, 8.83], [3.0, 6.03, 7.99], [3.39, 5.71, 5.09], [4.82, 9.66, 4.85], [6.82, 8.71, 9.77], [6.8, 6.66, 2.64], [2.06, 8.75, 0.79]], "Si": [[9.48, 8.47, 6.04], [0.59, 6.42, 2.03], [7.31, 10.77, 5.93], [0.18, 1.78, 0.86], [9.11, 5.77, 7.63], [9.37, 1.5, 5.52], [0.26, 5.28, 8.9], [0.38, 1.28, 3.85], [5.73, 4.16, 1.51], [10.05, 0.78, 8.35], [4.08, 5.32, 0.26], [9.5, 6.88, 3.27], [0.28, 10.13, 7.34], [1.29, 7.96, 9.43], [9.54, 4.41, 4.98], [0.9, 4.3, 4.41], [1.27, 4.36, 11.47], [4.98, 8.22, 0.53]]}}, "density": {"method": "The volume that VASP's r²SCAN+rVV10 gave after the learned potential's quench.", "known_error": "It was 4% from the measured density (root mean square) in 45 oxide glasses and dense films.", "g_per_cm3": 2.34}, "thermal_conductivity": {"method": "Calculated by the harmonic theory of Allen and Feldman, in r²SCAN+rVV10 without spin, by our plane-wave PAW DFT code. That relaxed the cell's atoms again at its volume, to 0.003 eV/Å, and found its force constants by perturbation theory, at 500 eV and Γ. They were interpolated to 4×4×4 wavevectors, with the long-ranged forces of the Born charges. A mode's diffusivity sums its couplings to the others by the heat flux, and we gave that sum's delta function a Gaussian's standard deviation of 1.4 meV, which is four spacings of the lower half of the modes. The modes have Bose–Einstein statistics, and the structure is frozen at every temperature. Anharmonicity, the long free paths of sound waves, any electrons' heat and a film's interfaces are left out.", "known_error": "It usually reads low, and it failed its check on films. For about 55 bulk oxide glasses at room temperature, it gave a median 0.8 of the measured value, and 0.65 to 1.1 for eight in ten. About a quarter of those were measured as diffusivities, which we multiplied by our own heat capacities. For 19 oxide and nitride films the median was 0.8 too, but that range was 0.5 to 1.6, and it predicted the changes between one laboratory's films no better than assuming none. In–Zn and In–Ga–Zn oxides read 0.45 to 0.75, and no oxide of Hf or Zr could be checked. Other temperatures are nearly unchecked, and the cold values can be much lower still, as Si₃N₄'s was at 100 K.", "at_300_k_w_per_m_k": 0.615, "along_x_y_and_z_at_300_k_w_per_m_k": [0.559, 0.638, 0.647], "by_temperature_w_per_m_k": {"100 K": 0.323, "150 K": 0.432, "200 K": 0.511, "250 K": 0.57, "300 K": 0.615, "400 K": 0.677, "500 K": 0.717, "600 K": 0.744}}, "dielectric_response": {"method": "Perturbation theory in r²SCAN+rVV10 by our DFT code, on a shifted 2×2×2 mesh, with the ions' part from the harmonic modes at Γ. One soft mode can dominate that part in a cell.", "known_error": "These weren't themselves checked against measurements. In 356 oxide cells both constants were a median 2% above those of a method in VASP, whose static constant erred by about 25% against measured oxides. That one was 1.6 to 1.8 times too high for five of nine films with much La or Zr, and only 0.4 to 0.6 of the four highest measured constants, those of Nb₂O₅, SrTa₂O₆, LaLuO₃ and a bismuth borate.", "electronic_dielectric_constant": 2.2, "static_dielectric_constant": 4.88, "mean_born_charges_e": {"K": 1.2, "O": -1.55, "P": 3.33, "Si": 3.27}}, "run_times": ["r²SCAN+rVV10 relaxation, perturbation theory with a field and Allen–Feldman sums in our DFT code (103 atoms): 534 s on 16 vCPUs (AMD EPYC)."]}